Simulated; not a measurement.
{"formula": "Ba2Mn(HPO4)2(H2PO4)2", "space_group": "P2_1/c", "property": "band gap and magnetic moments under pressure", "method": {"name": "r²SCAN+U (U = 1.7 eV on Mn), from cells of slightly less and more volume with the shape and atoms relaxed, at 0 K", "program": "dft", "known_error": "In our tests of r²SCAN on nine mostly stiff crystals without moments, the gap's dE/d ln V was on average 1.0 eV from the measured one and its dE/dP 7 meV per GPa, though a soft crystal's error per GPa can be many times that, and those tests say nothing of a magnet's slopes."}, "notes": ["The remaining notes are on the crystal's structure and ground state.", "In our tests on oxides of divalent Mn or Ni, the gap in r²SCAN with a U was mostly too narrow, by up to 1.8 eV.", "r²SCAN+U can choose the wrong magnetic order, or give one to a crystal that really has none."], "caution": "Some of these results are doubtful; see the notes after them.", "structure": {"cell": {"a": 5.417, "b": 10.125, "c": 12.181, "beta": 99.88}, "sites": [["Ba", "4e", 0.133, 0.1498, 0.3226], ["Mn", "2a", 0, 0, 0], ["H", "4e", 0.2997, 0.5385, 0.0702], ["H", "4e", 0.3828, 0.6778, 0.7547], ["H", "4e", 0.4244, 0.1791, 0.0584], ["P", "4e", 0.2389, 0.7, 0.9477], ["P", "4e", 0.4194, 0.0116, 0.8069], ["O", "4e", 0.0784, 0.7168, 0.5106], ["O", "4e", 0.1603, 0.6953, 0.8225], ["O", "4e", 0.1824, 0.0106, 0.8573], ["O", "4e", 0.2386, 0.5514, 0.9872], ["O", "4e", 0.3504, 0.0501, 0.1195], ["O", "4e", 0.3801, 0.5584, 0.1937], ["O", "4e", 0.4746, 0.1627, 0.7868], ["O", "4e", 0.4745, 0.2382, 0.5212]], "relaxed_in": "r²SCAN+U (U = 1.7 eV on Mn)", "starting_structure": "a measured one from the Crystallography Open Database"}, "values": {"gap_slope_with_pressure_meV_per_GPa": 15.5, "gap_slope_with_log_volume_eV": -0.9, "least_direct_gap_slope_with_log_volume_eV": -0.91, "log_moment_slope_with_log_volume": 0.0, "hydrostatic_bulk_modulus_GPa": 58.3}, "ground_state": {"method": "r²SCAN+U", "program": "dft", "energy_above_hull_meV_per_atom": 0, "band_gap_eV": 4.82, "magnetic_order": "ferromagnetic", "kind_of_order_is_decided_in_this_method": false}, "notes_on_the_results": {"notes": ["With 2% less and more volume (steps of 0.02 in ln V), and the shape and atoms relaxed, in the same magnetic order, the pressure changes by +1.24 and −1.09 GPa, which is a bulk modulus of 58.3 GPa. Each 1% of volume changes a by 0.23%, b by 0.64% and c by 0.12%, and the angles too.", "The r²SCAN+U gap changes by +18 meV when squeezed and by −18 meV when stretched, so dE/d ln V is −0.90 eV and dE/dP is 15.5 meV per GPa.", "The gap stays direct, so the least direct gap has nearly the same slope.", "The integral of the spin density's size, which is 0.17 μB per atom, changes by 0.00% when squeezed and by 0.00% when stretched, so d ln m/d ln V is 0.00. The net moment doesn't change.", "A slope of under 1 eV in the volume is within the method's error, so even its sign is unsure.", "The remaining notes are on the crystal's structure and ground state.", "The magnetic order is undecided, since the lowest states are too close to rank with confidence.", "The gap depends on the order: in r²SCAN+U and on the same k-points, another state, with opposed spins and no net moment, has a gap that is 0.12 eV wider."]}, "run_times": {"this_property": ["r²SCAN+U relaxation in a fixed cell, 7 runs (58 atoms, 72 k-points, spin-polarised): from 59 s (2 steps) to 3.2 min (8 steps) on 16 vCPUs (AMD EPYC), summing to 16 min.", "r²SCAN+U single point with band energies, 3 runs (58 atoms, 72 k-points, spin-polarised): from 55 s (bands at 32 k-points) to 72 s (bands at 33 k-points) on 16 vCPUs (AMD EPYC), summing to 3.3 min.", "Together these used 5.0 vCPU-hours."]}}